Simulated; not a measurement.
{"formula": "Nb5P4", "space_group": "I4/m", "property": "orbital make-up of the electronic states", "method": {"name": "r²SCAN, with Löwdin's projections of the states", "program": "our DFT code", "known_error": "In our tests on 61 crystals, our DFT code and VASP agreed within 0.05 eV on a centre and 1 point on a share nine times in ten, but another choice of orbitals often changes a share by 10 to 60% of itself, and typically moves a centre by 0.1 eV, or by 0.3 for an early metal's d and 0.7 for a metal's p."}, "notes": ["Our DFT code projects the states on free atoms' orbitals, made orthogonal by Löwdin's method, and our own script averages over energy, so counts and shares are approximate.", "A shell's centre is the mean energy of the middle 80% of its filled states, over all its element's atoms, and its marks are the means around their 10% and 90% points. Its count includes its share of the bonds, so a formally empty shell has one too.", "Energies are from the Fermi level, and states are counted down to −17 eV. A shell may have gaps between its marks, so its centre is a mean and needn't be a level. Weight in a distant band can pull a mark far out, and the centre too.", "Densities of states are of both spins, and are converged to about 5%, except beside narrow peaks and in dips. Those at the Fermi level are averaged over about 0.1 eV, so beside a steep edge they take in its tail.", "The rest of the states lies in shells that aren't named, such as most elements' outer s, or in no orbital, as between the atoms. Most metals' empty p shells aren't projected on, so their neighbours' counts and shares take in part of that weight."], "structure": {"cell": {"a": 9.713, "c": 3.412}, "sites": [["Nb", "2a", 0, 0, 0], ["Nb", "8h", 0.3011, 0.3716, 0], ["P", "8h", 0.059, 0.2696, 0]], "relaxed_in": "r²SCAN", "starting_structure": "a calculated one from the Alexandria database"}, "values": {"filled_shells": {"Nb 4d": {"electrons_per_atom": 4.3, "centre_eV": -2.53, "lower_mark_eV": -6.6, "upper_mark_eV": -0.5}, "P 3p": {"electrons_per_atom": 3.5, "centre_eV": -3.46, "lower_mark_eV": -5.2, "upper_mark_eV": -1.3}}, "states_at_the_fermi_level_per_eV_per_atom": 0.37, "mean_states_per_eV_per_atom_in_ranges_from_the_fermi_level": {"−1.5 to 0 eV": 0.71, "−0.3 to 0 eV": 0.49, "0 to 0.3 eV": 0.38, "0 to 1.5 eV": 0.42}, "shares_at_the_fermi_level_percent": {"Nb 4d": 78, "P 3p": 17, "the rest": 5}, "states_at_the_fermi_level_per_eV_per_atom_of_its_element": {"Nb 4d": 0.52, "P 3p": 0.14}}, "ground_state": {"method": "r²SCAN", "program": "our DFT code", "energy_above_hull_meV_per_atom": 179, "magnetic_order": "none"}, "notes_on_the_results": {"notes": ["Within 1.5 eV of the Fermi level the density of states, per eV and atom and averaged over about 0.1 eV, is highest (0.87) at −1.25 eV. Within 1.5 eV of the Fermi level it is lowest (0.33) at +0.35 eV."]}, "run_times": {"this_property": ["Our DFT code, r²SCAN single point with density of states (9 atoms, 11×11×11 k-mesh, 20×20×20 k-mesh for the density of states): 33 s on 16 vCPUs (AMD EPYC)."]}}